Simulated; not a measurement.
{"formula": "Pt2CuIn", "space_group": "I4/mmm", "property": "relaxed structure and formation energy", "method": {"name": "r²SCAN", "program": "our DFT code", "known_error": "On alloys and other crystals with few anions or none in our tests, it missed measured formation enthalpies by 0.05 eV per atom and volumes by 1.5% on average. Its competing phases and elements may have used any of our builds. Put on one zero, their energies agreed within 0.13 meV per atom in nine of ten, but about one magnetic run in fifty ended in another state."}, "notes": ["A learned potential took the relaxation's first steps, and DFT finished it. No distortion of lower symmetry was looked for, except any that an order of spins or orbitals brings, so the crystal may be unstable against one.", "The values with spin–orbit coupling rest on a further run, with no atom moved. All the others leave it out. In our tests on six compounds, our DFT code and VASP differed by 0.01 eV per atom on average in the coupling's effect on the formation energy.", "The hull is built from a list of measured and predicted phases of these elements, in the same method. Most of those were relaxed by a learned potential and then loosely by DFT, which in a few left the potential's cell as it was.", "In our tests the cohesive energies of 22 transition metals missed by 0.4 eV per atom on average, and a compound carries its elements' errors in proportion.", "The states at the Fermi level are averaged over about 0.1 eV.", "The formation energy is relative to fcc Pt, fcc Cu and tetragonal In."], "values": {"formation_energy_eV_per_atom": -0.44, "energy_above_hull_meV_per_atom": 0, "cohesive_energy_eV_per_atom": 4.85, "band_gap_eV": 0.0, "states_at_fermi_level_per_eV_per_atom": 0.27, "unenhanced_sommerfeld_coefficient_mJ_per_K2_per_mol_of_atoms": 0.63, "density_g_per_cm3": 15.31, "volume_Å3_per_atom": 15.41, "magnetic_order": "none", "formation_energy_with_spin_orbit_eV_per_atom": -0.408, "band_gap_with_spin_orbit_eV": 0.0, "states_at_fermi_level_with_spin_orbit_per_eV_per_atom": 0.27, "dimensions_of_bonding": 3, "is_polar": false, "nearest_neighbours_Å": {"Pt–Cu": 2.76, "Pt–In": 2.76}, "neighbours": {"Pt": "4 Cu at 2.76 Å, 4 In at 2.76 Å and 4 Pt at 2.87 Å [cuboctahedron]", "Cu": "8 Pt at 2.76 Å and 4 In at 2.87 Å [cuboctahedron]", "In": "8 Pt at 2.76 Å and 4 Cu at 2.87 Å [cuboctahedron]"}, "lowest_mixture_of_other_formulas": [{"formula": "Pt3In2", "space_group": "P6_3/mmc", "share_of_atoms": 0.625, "formation_energy_eV_per_atom": -0.583, "structure_is_from": "the Materials Project"}, {"formula": "PtCu3", "space_group": "Pm-3m", "share_of_atoms": 0.25, "formation_energy_eV_per_atom": -0.158, "structure_is_from": "the Materials Project"}, {"formula": "PtCu", "space_group": "R-3m", "share_of_atoms": 0.125, "formation_energy_eV_per_atom": -0.184, "structure_is_from": "the Materials Project"}], "energy_above_that_mixture_meV_per_atom": -13}, "structure": {"cell": {"a": 4.065, "c": 7.461}, "sites": [["Pt", "4d", 0, 0.5, 0.25], ["Cu", "2a", 0, 0, 0], ["In", "2b", 0, 0, 0.5]], "relaxed_in": "r²SCAN", "before_relaxation": {"source": "a calculated one from the Open Quantum Materials Database", "space_group": "I4/mmm", "cell": {"a": 4.077, "c": 7.605}, "sites": [["Pt", "4d", 0, 0.5, 0.25], ["Cu", "2a", 0, 0, 0], ["In", "2b", 0, 0, 0.5]]}}, "notes_on_the_results": {"notes": ["Another structure of this formula, one from the Materials Project in space group P4/mmm, lies 9 meV per atom above the crystal.", "The relaxed crystal is itself among the listed phases, one from OQMD.", "No lower state came from starting with parallel spins."]}, "run_times": {"relaxation_and_ground_state": ["The learned potential PET-MAD, first guess at the structure, which DFT may not use (4 atoms): 10 s on 4 vCPUs (AMD EPYC).", "Our DFT code, r²SCAN single point, 4 runs (4 atoms): from 4 s (576 k-points, light settings) to 10 s (576 k-points, spin-polarised, light settings) on 4 vCPUs (Intel Xeon), summing to 24 s.", "Our DFT code, r²SCAN relaxation (4 atoms, 600 k-points, 4 steps): 8 s on 4 vCPUs (Intel Xeon).", "Our DFT code, r²SCAN relaxation (4 atoms, 3,456 k-points, 6 steps): 19 s on 16 vCPUs (Intel Xeon).", "Our DFT code, r²SCAN single point with band energies (4 atoms, 800 k-points, bands at 301 k-points): 16 s on 4 vCPUs (Intel Xeon).", "Our DFT code, r²SCAN single point with density of states (4 atoms, 14×14×14 k-mesh): 19 s on 4 vCPUs (Intel Xeon).", "Our DFT code, r²SCAN+SOC single point with density of states (4 atoms, 14×14×14 k-mesh): 22 s on 16 vCPUs (Intel Xeon).", "Together these used 16 vCPU-minutes."]}}